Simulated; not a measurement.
{"formula": "Rb2CuCo3F12", "space_group": "P-1", "property": "band gap", "method": {"name": "HSE06, without phonons or spin–orbit coupling", "program": "dft", "known_error": "In our tests on 44 magnetic insulators of 3d metals, HSE06 missed the measured gap, mostly an edge of absorption, by 0.7 eV on average, and was usually too wide."}, "notes": ["HSE06 can hold up moments and open a false gap in a compound that is really a metal, as many with one d electron or a mixed valence are.", "Coordinates of k are in the reciprocal axes of the conventional cell.", "The remaining notes are on the crystal's structure and ground state.", "r²SCAN+U can choose the wrong magnetic order, or give one to a crystal that really has none.", "With a U, an order of the d orbitals can distort a crystal far more than it really does."], "caution": "The crystal's structure or ground state is in some doubt; see the notes after the results.", "structure": {"cell": {"a": 7.115, "b": 7.145, "c": 7.318, "alpha": 90.74, "beta": 118.59, "gamma": 119.34}, "sites": [["Rb", "2i", 0.2517, 0.3714, 0.6333], ["Cu", "1a", 0, 0, 0], ["Co", "1c", 0, 0.5, 0], ["Co", "1d", 0.5, 0, 0], ["Co", "1f", 0.5, 0, 0.5], ["F", "2i", 0.1361, 0.3186, 0.0873], ["F", "2i", 0.2261, 0.683, 0.3073], ["F", "2i", 0.2393, 0.0749, 0.9239], ["F", "2i", 0.2596, 0.6625, 0.9466], ["F", "2i", 0.2835, 0.0932, 0.3553], ["F", "2i", 0.3558, 0.9193, 0.6781]], "relaxed_in": "r²SCAN+U (U = 2.3 eV on Co)", "starting_structure": "a calculated one from the Alexandria database"}, "values": {"band_gap_eV": 1.54, "gap_type": "direct", "valence_top_at": "zone-boundary point k = (0, 0.5, 0)", "conduction_bottom_at": "zone-boundary point k = (0, 0.5, 0)", "least_direct_gap_eV": 1.54, "sizes_of_the_largest_moments_within_atomic_spheres_μB": {"Co": 3.19, "Cu": 0.82, "F": 0.14}}, "ground_state": {"method": "r²SCAN+U", "program": "dft", "energy_above_hull_meV_per_atom": 10, "band_gap_eV": 0.5, "magnetic_order": "ferrimagnetic", "kind_of_order_is_decided_in_this_method": false}, "notes_on_the_results": {"notes": ["Both edges belong to the minority spin.", "The remaining notes are on the crystal's structure and ground state.", "The crystal's relaxation began in space group R-3m with 18 atoms in the primitive cell, and didn't keep that symmetry.", "Against the structure on which the magnetic orders were first compared, the lowest one's relaxation strains the crystal by up to 3.1% and shifts atoms by up to 0.24 Å.", "The magnetic order is in doubt, since the runs that ranked the orders may have filled the orbitals differently."]}, "run_times": {"this_property": ["HSE06 single point with band energies (18 atoms, 3×3×3 k-mesh, bands at 9 k-points, spin-polarised): 1.8 min on 16 vCPUs (Intel Xeon)."]}}